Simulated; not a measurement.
{"formula": "RbNaPdF6", "space_group": "P312", "property": "spin–orbit splittings at the band edges", "method": {"name": "r²SCAN with spin–orbit coupling", "program": "dft", "known_error": "In our tests on 11 semiconductors with no atom heavier than tellurium, r²SCAN's split-off energies were typically 5% under the measured ones (in Carrier and Wei, arXiv:cond-mat/0403409), while its gaps are usually too narrow, and its spin splittings have had only one test against measurement (Sakano et al., arXiv:1205.3005)."}, "notes": ["The bands, and so the gap, were made self-consistent with spin–orbit coupling, with no atom moved.", "Coordinates of k are in the reciprocal axes of the conventional cell.", "The remaining notes are on the crystal's structure and ground state.", "In our tests on compounds of Rh, Ir, Pd, Pt or Au with oxygen or a halogen, the gap in r²SCAN was typically 30 to 50% narrower than HSE06's, which may itself be too wide."], "structure": {"cell": {"a": 5.654, "c": 5.893}, "sites": [["Rb", "1a", 0, 0, 0], ["Na", "1d", "1/3", "2/3", 0.5], ["Pd", "1f", "2/3", "1/3", 0.5], ["F", "6l", 0.3923, 0.0496, 0.6851]], "relaxed_in": "r²SCAN", "starting_structure": "a calculated one from the Alexandria database"}, "values": {"r²SCAN_gap_without_the_coupling_eV": 2.89, "r²SCAN_gap_with_the_coupling_eV": 2.82, "valence_top_at": "near k = (0.58, −0.17, 0.33)", "conduction_bottom_at": "near k = (0.67, −0.33, 0.08)", "valence_split_off_energy_eV": 0.21, "valence_spin_splitting_meV": 6, "conduction_spin_splitting_meV": 6}, "ground_state": {"method": "r²SCAN", "program": "dft", "energy_above_hull_meV_per_atom": 24, "magnetic_order": "none"}, "notes_on_the_results": {"notes": ["Without the coupling, the valence edge at L has three levels within 179 meV. With it, the second pair of levels there lies 185 meV lower than the first, and the third 301 meV lower. That fits one threefold level which the crystal field has split, with a split-off energy of 209 meV, though the levels' orbitals weren't examined. The coupling has the reverse of its sign in p orbitals, so papers often give this energy a minus sign.", "Without the coupling, the conduction edge isn't a threefold level that lies clear of the other bands, so it gets no split-off energy.", "Spins at the valence edge: the band's two branches lie 6.0 meV apart. The edge is a valley away from the k-points at which time reversal makes them meet, so it has no linear coefficient.", "Spins at the conduction edge: the band's two branches lie 5.6 meV apart. The edge is a valley away from the k-points at which time reversal makes them meet, so it has no linear coefficient."]}, "run_times": {"this_property": ["r²SCAN+SOC single point with band energies (9 atoms, 4×4×4 k-mesh, with a search for the band edges over many further k-points): 19 s on 16 vCPUs (Intel Xeon)."]}}